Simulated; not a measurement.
{"formula": "YFe2O4", "space_group": "C2/m", "property": "effective masses", "method": {"name": "HSE06 without spin–orbit coupling or phonons, as the bare bands' conductivity masses, averaged over each edge's carriers at 300 K", "program": "dft"}, "notes": ["The masses are averaged over any magnetic domains, with the moments held in their order, which a real crystal may have lost at 300 K.", "Holes at 300 K, from the DFT code's levels in HSE06, without spin–orbit coupling, which isn't set up here for magnets. The sums are on a k-mesh of 576 points, which is filled where there are carriers. HSE06's levels were found at 485 distinct points, and give a gap of 0.87 eV.", "HSE06 can hold up moments and open a false gap in a compound that is really a metal, as many with one d electron or a mixed valence are.", "The remaining notes are on the crystal's structure and ground state.", "A real form can lie above another if it is made at high pressure or temperature. DFT can also misrank two forms, as r²SCAN puts rutile above anatase, and hcp Co above bcc.", "r²SCAN+U can choose the wrong magnetic order, or give one to a crystal that really has none.", "With a U, an order of the d orbitals can distort a crystal far more than it really does."], "caution": "Some of these results are doubtful; see the notes after them.", "structure": {"cell": {"a": 6.093, "b": 3.51, "c": 8.499, "beta": 103.59}, "sites": [["Y", "2a", 0, 0, 0], ["Fe", "4i", 0.2144, 0, 0.6389], ["O", "4i", 0.129, 0, 0.3845], ["O", "4i", 0.2923, 0, 0.8749]], "relaxed_in": "r²SCAN+U (U = 2.5 eV on Fe)", "starting_structure": "a calculated one from the Materials Project"}, "values": {"electron_mass_mₑ": 3.9, "electron_mass_in_the_lightest_direction_mₑ": 1.3, "electron_mass_in_the_heaviest_direction_mₑ": "over 50", "electron_density_of_states_mass_mₑ": 8.9, "effective_density_of_conduction_states_at_300_K_per_cm3": 6.6e+20, "hole_mass_mₑ": 22, "hole_mass_in_the_lightest_direction_mₑ": 16, "hole_mass_in_the_heaviest_direction_mₑ": 47, "hole_density_of_states_mass_mₑ": 18, "effective_density_of_valence_states_at_300_K_per_cm3": 2e+21}, "ground_state": {"method": "r²SCAN+U", "program": "dft", "energy_above_hull_meV_per_atom": 62, "magnetic_order": "antiferromagnetic"}, "notes_on_the_results": {"notes": ["Electrons at 300 K, from the DFT code's levels in HSE06, without spin–orbit coupling, which isn't set up here for magnets. The sums are on a k-mesh of 960 points, which is filled where there are carriers. HSE06's levels were found at 364 distinct points, and give a gap of 0.87 eV.", "Over all their valleys, the conductivity mass is 1.32 mₑ along b, 48.9 along a and over 1000 normal to the ab plane, with a harmonic mean of 3.87. The density-of-states mass is 8.89 mₑ, and so the complexity factor is 3.5, which is that mass over the conductivity mass's harmonic mean in all three directions, both unrounded, to the power 3/2. Among the calculated states within 0.1 eV of the edge, the next band of its spin lies at least 0.35 eV higher at the same wavevector.", "A mass over 50 mₑ is only rough.", "The magnetic cell is twice as large as the crystal's primitive cell. That folds the bands, so the next band can be the same one, brought from another wavevector.", "Over all their valleys, the conductivity mass is 15.9 mₑ at 3° from a, 19.6 along b and 46.5 at 3° from the normal to the ab plane, with a harmonic mean of 22.1. The density-of-states mass is 18.2 mₑ, and so the complexity factor is 0.7, which is that mass over the conductivity mass's harmonic mean in all three directions, both unrounded, to the power 3/2. Among the calculated states within 0.1 eV of the edge, the next band of its spin lies at least 1.44 eV lower at the same wavevector.", "Real carriers in bands so narrow often hop as small polarons, which are left out.", "The remaining notes are on the crystal's structure and ground state.", "The crystal's structure is within 0.1 Å of space group R-3m.", "The crystal's relaxation began in space group R-3m with 7 atoms in the primitive cell, and didn't keep that symmetry.", "Another structure of this formula, one from the Materials Project in space group P2_1/m, lies 27 meV per atom below the crystal.", "The lowest calculated mixture of competing phases rests on the fitted energy of Fe, with which that metal's compounds are usually off by 0.1 eV for each of its atoms, and seldom by over 0.3. Alloys and other metal-rich compounds of Fe are left out in r²SCAN+U, and one of them might lower the mixture.", "The crystal comes out as a metal with its U, which suits insulators: a U favours moments, and an order of charges or orbitals that would open a gap can be missed."], "on_the_method": {"known_error": "We have no test on magnets or on bands so narrow or on so narrow a gap, and in our tests on 15 crystals without moments and with gaps over 1 eV, HSE06's electron masses were typically 10% from the measured ones, while holes' are less sure."}}, "run_times": {"this_property": ["HSE06 single point with band energies, 106 runs (14 atoms, 135 k-points, spin-polarised): from 5.2 min (bands at 3 k-points) to 36 min (bands at 9 k-points) on 16 vCPUs, summing to 24 h.", "PBEsol+U single point, 2 runs (14 atoms, 15 k-points, spin-polarised): 6 to 11 s each on 4 vCPUs (AMD EPYC).", "PBEsol+U search for the lowest filling of the orbitals (14 atoms, 15 k-points, spin-polarised, light settings): 54 s on 4 vCPUs (AMD EPYC).", "Together these used 376 vCPU-hours."]}}